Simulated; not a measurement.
{"formula": "Y2V3O9", "space_group": "P2_1", "property": "band gap and magnetic moments under pressure", "method": {"name": "r²SCAN+U (U = 1 eV on V), from cells of slightly less and more volume with the shape and atoms relaxed, at 0 K", "program": "dft", "known_error": "In our tests of r²SCAN on nine mostly stiff crystals without moments, the gap's dE/d ln V was on average 1.0 eV from the measured one and its dE/dP 7 meV per GPa, though a soft crystal's error per GPa can be many times that, and those tests say nothing of a magnet's slopes."}, "notes": ["The remaining notes are on the crystal's structure and ground state.", "r²SCAN+U can choose the wrong magnetic order, or give one to a crystal that really has none.", "A U can give moments to a compound with one d electron that really has none, as it does the metal SrVO₃, and VO₂, whose ions really pair.", "With a U, an order of the d orbitals can distort a crystal far more than it really does."], "values": {"gap_slope_with_pressure_meV_per_GPa": -16.7, "gap_slope_with_log_volume_eV": 2.71, "least_direct_gap_slope_with_log_volume_eV": 2.85, "log_moment_slope_with_log_volume": 0.35, "hydrostatic_bulk_modulus_GPa": 162}, "structure": {"cell": {"a": 5.218, "b": 16.157, "c": 7.564, "beta": 90.01}, "sites": [["Y", "2a", 0.2268, 0, 0.0034], ["Y", "2a", 0.2452, 0.3288, 0.9977], ["Y", "2a", 0.258, 0.0311, 0.5042], ["Y", "2a", 0.2692, 0.7056, 0.5002], ["V", "2a", 0.2345, 0.1797, 0.2459], ["V", "2a", 0.2446, 0.8478, 0.2546], ["V", "2a", 0.2518, 0.5131, 0.7271], ["V", "2a", 0.2557, 0.1819, 0.7582], ["V", "2a", 0.2568, 0.8522, 0.7415], ["V", "2a", 0.2599, 0.518, 0.2268], ["O", "2a", 0.009, 0.7546, 0.7789], ["O", "2a", 0.0313, 0.7609, 0.2143], ["O", "2a", 0.0446, 0.4187, 0.1862], ["O", "2a", 0.0534, 0.0792, 0.2245], ["O", "2a", 0.0555, 0.4225, 0.8186], ["O", "2a", 0.0606, 0.0756, 0.7742], ["O", "2a", 0.1476, 0.1716, 0.506], ["O", "2a", 0.1812, 0.505, 0.5046], ["O", "2a", 0.187, 0.8495, 0.5012], ["O", "2a", 0.3054, 0.181, 0.9906], ["O", "2a", 0.3346, 0.5286, 0.0053], ["O", "2a", 0.3442, 0.8625, 0.003], ["O", "2a", 0.4274, 0.9541, 0.2759], ["O", "2a", 0.4358, 0.9531, 0.7222], ["O", "2a", 0.457, 0.6124, 0.3192], ["O", "2a", 0.4693, 0.2766, 0.7133], ["O", "2a", 0.4698, 0.6141, 0.6872], ["O", "2a", 0.4905, 0.2777, 0.2725]], "relaxed_in": "r²SCAN+U (U = 1 eV on V)", "starting_structure": "a calculated one from the Materials Project"}, "ground_state": {"method": "r²SCAN+U", "program": "dft", "energy_above_hull_meV_per_atom": 108, "band_gap_eV": 0.66, "magnetic_order": "ferromagnetic"}, "notes_on_the_results": {"notes": ["With 2% less and more volume (steps of 0.02 in ln V), and the shape and atoms relaxed, in the same magnetic order, the pressure changes by +3.40 and −3.06 GPa, which is a bulk modulus of 162 GPa. Each 1% of volume changes a by 0.29%, b by 0.34% and c by 0.36%, and the angles too.", "The r²SCAN+U gap changes by −55 meV when squeezed and by +53 meV when stretched, so dE/d ln V is 2.71 eV and dE/dP is −16.7 meV per GPa.", "The least direct gap changes by −60 meV when squeezed and by +54 meV when stretched, so its dE/d ln V is 2.85 eV and its dE/dP is −17.6 meV per GPa.", "The integral of the spin density's size, which is 0.26 μB per atom, changes by −0.70% when squeezed and by +0.71% when stretched, so d ln m/d ln V is 0.35. The net moment doesn't change.", "The remaining notes are on the crystal's structure and ground state.", "The crystal's relaxation began in space group P2_12_12_1 with 56 atoms in the primitive cell, and didn't keep that symmetry."]}, "run_times": {"this_property": ["r²SCAN+U relaxation in a fixed cell, 7 runs (56 atoms, 64 k-points, spin-polarised): from 2.9 min (4 steps) to 21 min (7 steps) on 16 vCPUs, summing to 50 min.", "r²SCAN+U single point with band energies, 3 runs (56 atoms, 64 k-points, spin-polarised): from 91 s (bands at 28 k-points) to 6.4 min (bands at 61 k-points) on 16 vCPUs, summing to 11 min.", "Together these used 16 vCPU-hours."]}}